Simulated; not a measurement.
{"material": "amorphous Ni₈₀Al₁₄P₆", "nominal_atomic_percent": {"Al": 14.0, "Ni": 80.0, "P": 6.0}, "how_its_cells_were_made": "The learned potential PET-MAD-S 1.6 cooled 6 melts of about 100 atoms (starting temperature 1700 to 1800 K) at 19 to 180 K/ps, with its pressure corrected to DFT's, to 45% of their starting temperature, and then to 300 K in a few ps. VASP, in r²SCAN at one k-point, with collinear spin from a ferromagnetic start, then relaxed each glass's atoms and volume at 0 K. So fast a quench leaves more disorder than a real glass has, and the composition may really crystallise or unmix.", "cell": "Number 5 of 6. One cell's values scatter about the glass's.", "atoms_in_the_cell": {"Al": 14, "Ni": 80, "P": 6}, "structure": {"method": "A learned potential's quench, relaxed in r²SCAN by VASP.", "cubic_cell_side_angstrom": 10.34, "positions_angstrom": {"Al": [[2.0, 0.24, 7.56], [0.2, 5.77, 1.95], [10.2, 6.23, 6.67], [9.26, 8.63, 7.46], [3.97, 5.95, 3.75], [0.86, 0.02, 0.25], [1.42, 9.28, 4.37], [7.78, 8.86, 3.57], [4.53, 9.58, 1.68], [8.84, 1.7, 2.47], [3.61, 5.09, 1.11], [4.24, 1.47, 5.33], [3.77, 5.07, 7.32], [6.64, 4.98, 3.51]], "Ni": [[8.04, 1.34, 0.09], [3.19, 0.24, 3.5], [2.27, 6.95, 2.12], [2.76, 7.98, 0.01], [8.31, 3.46, 4.24], [0.92, 0.92, 2.57], [10.17, 2.14, 0.6], [8.59, 1.62, 6.78], [10.32, 8.1, 2.87], [5.34, 8.7, 9.57], [8.15, 5.65, 5.26], [6.69, 2.31, 8.6], [5.53, 5.35, 5.61], [3.04, 1.31, 1.2], [1.48, 6.87, 4.41], [9.17, 9.8, 1.6], [9.6, 10.18, 3.95], [4.07, 6.34, 9.45], [7.33, 3.65, 6.6], [6.74, 2.82, 2.17], [6.82, 0.23, 2.08], [7.03, 8.05, 1.35], [0.53, 2.14, 7.13], [1.06, 8.73, 8.82], [8.58, 4.38, 2.04], [8.39, 6.23, 0.39], [4.43, 0.83, 7.81], [3.28, 6.94, 5.95], [4.59, 3.84, 2.78], [4.96, 1.52, 2.82], [8.59, 4.99, 8.41], [1.89, 1.27, 5.29], [2.1, 4.76, 3.17], [8.4, 6.61, 2.98], [7.15, 7.67, 5.94], [3.12, 4.05, 9.33], [5.59, 9.88, 4.33], [10.18, 5.21, 4.25], [7.48, 7.36, 8.57], [3.42, 9.58, 5.8], [0.46, 7.87, 0.65], [7.4, 1.19, 4.24], [5.95, 3.0, 4.66], [2.78, 2.74, 7.24], [4.68, 7.2, 1.51], [1.56, 2.06, 9.31], [9.52, 7.91, 5.11], [5.95, 4.81, 8.82], [3.19, 10.16, 9.69], [7.93, 9.87, 5.82], [2.65, 2.47, 3.24], [0.22, 3.28, 2.77], [9.93, 0.5, 8.63], [2.01, 6.53, 8.08], [1.63, 5.78, 10.3], [9.94, 1.95, 4.81], [0.82, 4.38, 8.29], [1.81, 3.48, 1.03], [10.06, 6.7, 9.03], [5.29, 7.01, 7.5], [7.47, 10.24, 8.28], [6.37, 1.2, 6.4], [10.0, 4.42, 0.01], [6.0, 7.3, 3.59], [5.13, 3.19, 0.36], [2.06, 9.27, 1.92], [9.19, 2.76, 8.73], [3.61, 3.83, 5.08], [5.69, 9.35, 7.01], [3.66, 8.26, 3.66], [9.02, 8.83, 9.8], [3.4, 8.51, 7.97], [1.71, 4.96, 6.07], [10.34, 10.28, 6.19], [7.65, 3.69, 0.0], [5.45, 0.82, 0.01], [9.67, 3.92, 6.3], [1.32, 8.23, 6.52], [5.1, 3.14, 7.01], [6.2, 5.17, 1.26]], "P": [[6.1, 6.7, 10.14], [7.14, 9.75, 0.04], [7.08, 5.77, 7.12], [5.03, 8.03, 5.43], [3.76, 2.01, 9.47], [1.26, 3.35, 4.77]]}}, "density": {"method": "The volume that VASP's r²SCAN gave after the learned potential's quench.", "known_error": "Against 31 measured amorphous metals it was 3% high on average, and its root-mean-square error in a change was 9%.", "g_per_cm3": 7.9}}